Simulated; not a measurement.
{"reaction": "[Sn(HO₂)₂(OH)₄]²⁻ + H₂O₂ ⇌ [Sn(HO₂)₃(OH)₃]²⁻ + H₂O", "what": "Exchange of hydroxide, oxide or water for H₂O₂, to give Sn(IV) with 3 × peroxide, at a net charge of −2", "ligand": {"name": "peroxide", "as_a_neutral_molecule": "H₂O₂", "SMILES_without_its_movable_protons,_and_with_its_donors_numbered": "[O-:1][O-:2]"}, "about": "An equilibrium in water at 25 °C and infinite dilution, of the sort that decides what wet etches, cleans and polishes dissolve and keep in solution. A complex here has one central atom, and is given in its lowest form found, with whatever number of bound waters that has. Ions and ligands are crossed to fill series, so many of these species would really precipitate, polymerise or react further, or form too slowly to be seen, and none of that is considered.", "series": ["Exchange of hydroxide, oxide or water for H₂O₂, to give M(IV) with 3 × peroxide, at a net charge of −2", "Exchange of hydroxide, oxide or water for L, with a charge of 0, to give Sn(IV) with 3 × L, at a net charge of −2", "Exchange of hydroxide, oxide or water for H₂O₂, to give Sn(IV) with n × peroxide, at a net charge of −2", "Exchange of hydroxide, oxide or water for H₂O₂, to give Sn(IV) with 3 × peroxide, at a net charge of q"], "method": {"solvent": "There are two models of the water, both inside a continuum. The fuller one gives each solute 12 explicit outer waters, beyond any that are bound to its centre. The other has no outer waters. The continuum has no hydrogen bonds, and hydrates small or highly charged ions too weakly, so without outer waters a reaction that neutralises charge is often too favourable by many powers of ten.", "structures": "The learned potential OrbMol-v2, with a cheap continuum and corrections from DFT, searched the number of bound waters, the donors, the protons' places, the shape and the conformation. The lowest forms were then relaxed in B3LYP-D4 by PySCF, in C-PCM water with SMD's radii, with def2-SVP on H to F, def2-TZVP on heavier atoms (less the main groups' f functions), and diffuse functions on N, chalcogens and halogens. They were ranked by their free energy in ωB97M-V, the main method, less 8 kJ/mol for each bound water, which is our estimate of its gain from outer waters. The lowest was given outer waters, as were any close second and any likely form with one or two more bound waters, which may last only among outer ones. The lowest of those was then taken, by that method and the potential's vibrations, or by DFT's own where those were in doubt. It's used in every method. The model with no outer waters uses the form from which that cluster was begun, which needn't be its own lowest. Except under its clusters, a species is described below as it is with no outer waters.", "outer_waters": "The learned potential searched about 250 arrangements of the outer waters on that form, and B3LYP-D4 relaxed the whole of the likeliest cluster in which the solute keeps its protons and ligands. Its vibrations are from one-sided differences of DFT's forces, less the potential's estimate of their anharmonic error. A solute X has the chemical potential of X(H₂O)₁₂, less that of (H₂O)₁₂ at a twelfth of the liquid's concentration. One minimum so stands for the liquid's many arrangements. Bound waters may come off as it relaxes, which leaves more than 12 outer ones, and those further ones are subtracted at water's own chemical potential. The solute's conformation isn't searched again among the waters, so it may keep an inner hydrogen bond that they would really open. A free ligand, or an ion with only water's ligands, usually has the mean of two or three independent searches. Any CCSD(T) value with outer waters is ωB97M-V's, plus what CCSD(T) changes in the reaction without them, in which each proton is for this counted as H₃O⁺ less H₂O. There is none if a species has another form among the waters.", "free_energies": "All methods share the terms for nuclear motion: a rigid rotor with B3LYP-D4's unscaled harmonic vibrations, from differences of its forces, with Grimme's free-rotor entropy for modes under about 100 cm⁻¹. Small imaginary wavenumbers, which waters' nearly free turns often give, count as real. The terms include the spin's multiplicity and the symmetry number, which for a complex and its clusters is that of its donors on the nearest ideal polyhedron, halved if it's chiral and its ligand isn't. A linear complex has the whole molecule's, if that is larger. Other forms, conformers and orbital degeneracy aren't counted. Solutes are at 1 mol/L, and water is the pure liquid.", "energies": "Final energies are single points by PySCF, in the def2-TZVPD basis with density fitting, in SMD's continuum of water at 25 °C, with SMD18's radii for Br and I and at least 2 Å for each metal. Elements past Kr have def2's scalar-relativistic core potentials, and there is no other relativity, no spin–orbit coupling and no counterpoise correction. The second continuum is C-PCM, with 1.2 times the van der Waals radii (1.32 Å for H, and at least 2.4 Å for metals) and no surface tensions. The values in a vacuum are on the same structures. There most ions with two or more negative charges don't bind their last electrons, which only the basis holds in. CCSD(T) is a composite estimate of its basis limit in a vacuum, with ωB97M-V's solvation energy added: Hartree–Fock in quadruple zeta, MP2's correlation extrapolated from triple and quadruple zeta (both by PySCF), and Psi4's DLPNO-CCSD(T) less its local MP2 in triple zeta, with its normal cut-offs, but for a tight one on pairs and looser ones on triples. The bases are jun-cc-pV(n+d)Z for H, B to F and Al to Cl, cc-pwCVnZ for the d block, and aug-cc-pwCVnZ less its highest diffuse shell for the heavier p block, with core potentials from Cu on. The d block's outer cores and the heavier p block's d shells are correlated, and other cores are frozen. On 14 small reactions of ours, the local approximation was 0.014 eV (0.6% of their mean size) from canonical CCSD(T) on average, and at most 0.04 eV (3%), and bound every complex a little too weakly.", "water": "With outer waters, a water molecule's chemical potential is the step from (H₂O)₁₂ to (H₂O)₁₃, by the means of about 16 searches of each. Without them, it's that of one molecule in the continuum, at 55.34 mol/L.", "properties": "Charges, spins and Wiberg's bond orders are of ωB97M-V's orbitals in SMD, in intrinsic atomic orbitals that are built on the free atoms' Hartree–Fock orbitals. The frontier levels are that calculation's too, where the lowest empty one is often a diffuse state, and the dipole is about the centre of mass.", "tests": "Of 464 species that were searched again with twice the starts, 13 came out over 14 kJ/mol lower with outer waters, which is 2.5 powers of ten in a constant, and 13 as much higher. The largest fall was 25 kJ/mol. Of 925 searches of outer waters on ions that had several, 1 ended over 25 kJ/mol above their middle one, or the lower of two. Such a stray is left out, but wouldn't be noticed in a complex with a ligand, which nearly always has only one. In 189 reactions with no outer waters, ωB97M-V/def2-QZVPPD was 2.9 kJ/mol from the main method on average (4.2% of their free energies' mean size). In 189 reactions with no outer waters, ωB97M-V by Psi4 was 0.9 kJ/mol from the main method on average (1.3% of their free energies' mean size).", "runs": "The runs below include those on rival forms, whose warnings needn't apply to the forms that are used."}, "results": [{"model": "with 12 outer waters", "equation": "[Sn(HO₂)₂(OH)₄]²⁻ + H₂O₂ ⇌ [Sn(HO₂)₃(OH)₃]²⁻ + H₂O", "known_error": "We found too few measured constants of this sort to check it. As a rough guide, this is the check of our binding constants. Against 553 binding constants that were measured, or follow from measured constants, ωB97M-V's values with 12 outer waters were 2.5 powers of ten off on average (50% of their mean size), with a mean error of +1.8.", "scatter": "Independent searches of one solute's outer waters scatter by about 6 kJ/mol, which here is a standard deviation of about 1.5 in the value.", "log₁₀ K of exchange": {"ωB97M-V": 1.9, "PBE0-D3(BJ)": 3.1, "r²SCAN-D4": 2.6, "CCSD(T)": 2.2}, "agreement": "The 4 methods agree in sign, and span 1.2, or 63% of ωB97M-V's value. They share the structures and the model of the water, whose errors aren't in that spread."}, {"model": "with no outer waters", "equation": "[Sn(HO₂)₂(OH)₄]²⁻ + H₂O₂ ⇌ [Sn(HO₂)₃(OH)₃]²⁻ + H₂O", "known_error": "We found too few measured constants of this sort to check it. As a rough guide, this is the check of our binding constants. Against 553 binding constants that were measured, or follow from measured constants, ωB97M-V's values with no outer waters were 9.3 powers of ten off on average (185% of their mean size), with a mean error of +9.3.", "log₁₀ K of exchange": {"ωB97M-V": 0.3, "PBE0-D3(BJ)": 0.6, "r²SCAN-D4": 1.4, "LC-ωPBE-D3(BJ)": 0.1, "CCSD(T)": 0.5}, "agreement": "The 5 methods agree in sign, and span 1.3. They share the structures and the model of the water, whose errors aren't in that spread.", "in_another_continuum": {"ωB97M-V in C-PCM": 1.4}}], "free_energy's_parts_kJ_per_mol": {"ωB97M-V energy in a vacuum": -62.5, "ωB97M-V SMD solvation": 43.4, "B3LYP-D4 nuclear motion, with spin and symmetry": 17.5, "total with no outer waters": -1.6, "ωB97M-V change to the model with outer waters": -9.4, "total with 12 outer waters": -11.0}, "species": [{"species": "[Sn(HO₂)₂(OH)₄]²⁻", "spin": "singlet", "coordination_number": 6, "shape": "octahedral", "opposite_each_other": ["O of HO₂ and OH", "O of HO₂ and OH", "OH and OH"], "bonds_to_the_centre": [{"donor": "O of HO₂", "B3LYP-D4_lengths_Å": [2.138, 2.18], "ωB97M-V_bond_orders": [0.45, 0.39]}, {"donor": "OH", "B3LYP-D4_lengths_Å": [2.056, 2.058, 2.063, 2.103], "ωB97M-V_bond_orders": [0.55, 0.54, 0.54, 0.48]}], "ωB97M-V_charges_e": {"Sn": 1.89, "HO₂, on average": -0.74, "OH, on average": -0.6}, "the_ligands'_movable_protons_are_on": {"O": 2}, "most_positive_proton": {"on": "O", "ωB97M-V_charge_e": 0.382, "B3LYP-D4_bond_length_Å": 0.97}, "ωB97M-V_levels_eV": {"highest filled": -8.896, "lowest empty": 0.652}, "ωB97M-V_dipole_D": 6.66, "ωB97M-V_SMD_solvation_energy_kJ_per_mol": -871.0, "CCSD_T1_diagnostic": 0.0161, "B3LYP-D4_zero_point_energy_kJ_per_mol": 221.8, "symmetry_number": 2, "searched": {"relaxations by the learned potential": 528, "constitutions ranked by DFT": 43, "forms that DFT began to relax": 16}, "its_clusters_with_outer_waters": [{"hydrogen_bonds_given_to_the_outer_waters": 3, "hydrogen_bonds_taken_from_them": 9, "ωB97M-V_charge_on_them_e": -0.56, "B3LYP-D4_bonds_to_the_centre_Å": {"O of HO₂": [2.135, 2.179], "OH": [2.054, 2.055, 2.059, 2.089]}, "ωB97M-V_chemical_potential_less_that_with_no_outer_waters_kJ_per_mol": -17.3}]}, {"species": "H₂O₂", "spin": "singlet", "the_ligands'_movable_protons_are_on": {"O": 2}, "most_positive_proton": {"on": "O", "ωB97M-V_charge_e": 0.427, "B3LYP-D4_bond_length_Å": 0.975}, "ωB97M-V_most_negative_donor's_charge_e": -0.43, "ωB97M-V_levels_eV": {"highest filled": -11.226, "lowest empty": 1.436}, "ωB97M-V_dipole_D": 2.77, "ωB97M-V_SMD_solvation_energy_kJ_per_mol": -37.8, "CCSD_T1_diagnostic": 0.012, "B3LYP-D4_zero_point_energy_kJ_per_mol": 68.7, "symmetry_number": 2, "searched": {"relaxations by the learned potential": 88, "constitutions ranked by DFT": 1, "forms that DFT began to relax": 1}, "its_clusters_with_outer_waters": [{"hydrogen_bonds_given_to_the_outer_waters": 2, "hydrogen_bonds_taken_from_them": 3, "ωB97M-V_charge_on_them_e": 0.06, "ωB97M-V_chemical_potential_less_that_with_no_outer_waters_kJ_per_mol": 17.4}, {"hydrogen_bonds_given_to_the_outer_waters": 2, "hydrogen_bonds_taken_from_them": 3, "ωB97M-V_charge_on_them_e": 0.05, "ωB97M-V_chemical_potential_less_that_with_no_outer_waters_kJ_per_mol": 14.0}, {"hydrogen_bonds_given_to_the_outer_waters": 2, "hydrogen_bonds_taken_from_them": 3, "ωB97M-V_charge_on_them_e": 0.04, "ωB97M-V_chemical_potential_less_that_with_no_outer_waters_kJ_per_mol": 11.1}]}, {"species": "[Sn(HO₂)₃(OH)₃]²⁻", "spin": "singlet", "coordination_number": 6, "shape": "octahedral", "opposite_each_other": ["O of HO₂ and OH", "O of HO₂ and OH", "O of HO₂ and OH"], "bonds_to_the_centre": [{"donor": "O of HO₂", "B3LYP-D4_lengths_Å": [2.12, 2.159, 2.163], "ωB97M-V_bond_orders": [0.47, 0.41, 0.41]}, {"donor": "OH", "B3LYP-D4_lengths_Å": [2.044, 2.049, 2.077], "ωB97M-V_bond_orders": [0.57, 0.56, 0.51]}], "ωB97M-V_charges_e": {"Sn": 1.88, "HO₂, on average": -0.71, "OH, on average": -0.59}, "the_ligands'_movable_protons_are_on": {"O": 3}, "most_positive_proton": {"on": "O", "ωB97M-V_charge_e": 0.387, "B3LYP-D4_bond_length_Å": 0.97}, "ωB97M-V_levels_eV": {"highest filled": -9.0, "lowest empty": 0.669}, "ωB97M-V_dipole_D": 4.99, "ωB97M-V_SMD_solvation_energy_kJ_per_mol": -834.7, "CCSD_T1_diagnostic": 0.0162, "B3LYP-D4_zero_point_energy_kJ_per_mol": 233.9, "symmetry_number": 3, "searched": {"relaxations by the learned potential": 660, "constitutions ranked by DFT": 41, "forms that DFT began to relax": 20}, "B3LYP-D4_harmonic_wavenumbers_cm⁻¹": "41 71 97 114 120 137 152 172 179 185 188 230 239 254 281 296 316 321 416 429 473 484 505 524 684 724 740 800 807 813 917 924 927 1483 1484 1489 3214 3238 3251 3791 3793 3795", "B3LYP-D4_atoms_Å": "Sn 0.000 0.000 0.000; O 0.545 0.001 2.049; O 1.767 0.761 2.322; O 1.894 0.991 -0.304; O 2.958 0.078 -0.717; O 1.191 -1.797 -0.169; O 0.972 -2.480 -1.443; O -1.713 -0.996 0.523; O -0.879 1.845 0.022; O -0.227 -0.202 -2.054; H 2.065 0.998 1.401; H 2.536 -0.807 -0.537; H 0.508 -1.769 -1.965; H -1.538 -1.947 0.584; H -0.995 2.144 0.938; H -1.163 -0.300 -2.285", "its_clusters_with_outer_waters": [{"hydrogen_bonds_given_to_the_outer_waters": 3, "hydrogen_bonds_taken_from_them": 10, "ωB97M-V_charge_on_them_e": -0.59, "B3LYP-D4_bonds_to_the_centre_Å": {"O of HO₂": [2.143, 2.155, 2.156], "OH": [2.042, 2.05, 2.066]}, "ωB97M-V_chemical_potential_less_that_with_no_outer_waters_kJ_per_mol": -21.6}], "the_first_cluster's_B3LYP-D4_atoms_Å": "Sn 0.000 0.000 0.000; O 0.402 0.721 1.978; O 1.673 1.413 2.131; O 1.861 0.981 -0.466; O 2.994 0.086 -0.630; O 1.329 -1.656 0.375; O 1.140 -2.732 -0.586; O -1.675 -0.876 0.772; O -0.928 1.736 -0.571; O -0.203 -0.842 -1.875; H 1.994 1.441 1.190; H 2.626 -0.760 -0.248; H 0.638 -2.265 -1.307; H -1.522 -1.746 1.210; H -1.049 2.334 0.188; H -1.149 -1.050 -2.019; O 2.215 3.407 -1.668; H 1.384 3.381 -2.199; H 2.178 2.542 -1.192; O -3.604 1.485 -1.134; H -3.841 1.318 -0.196; H -2.624 1.603 -1.063; O 0.295 -0.704 4.251; H 0.282 -0.164 3.417; H -0.637 -0.823 4.485; O -3.569 0.853 1.671; H -2.916 0.159 1.395; H -2.989 1.588 1.959; O 0.787 0.482 -4.018; H 0.408 -0.028 -3.256; H 1.760 0.432 -3.866; O 3.493 0.270 -3.368; H 3.827 1.194 -3.437; H 3.347 0.136 -2.404; O -3.089 -1.281 -1.565; H -3.396 -0.350 -1.619; H -2.672 -1.294 -0.670; O 4.252 2.958 -3.407; H 4.039 3.394 -4.247; H 3.504 3.197 -2.796; O -1.457 2.686 2.208; H -1.257 3.352 2.881; H -0.745 2.001 2.279; O 1.136 -2.914 2.774; H 1.284 -2.448 1.912; H 0.895 -2.186 3.392; O -1.422 -3.398 1.944; H -0.506 -3.330 2.317; H -2.004 -3.462 2.716; O -0.188 2.861 -2.958; H 0.163 2.066 -3.425; H -0.509 2.495 -2.097"}], "run_times": ["a search by a learned potential (OrbMol-v2, with a cheap continuum), with single points by B3LYP-D4 in C-PCM water in PySCF, 3 runs (3 to 18 atoms): 18 to 204 s each on 8 vCPUs (AMD EPYC, Intel Xeon).", "relaxation of the likeliest forms by B3LYP-D4 in C-PCM water, in PySCF, 6 runs (15 to 16 atoms): 91 to 588 s each on 8 vCPUs (AMD EPYC, Intel Xeon).", "a search by a learned potential (OrbMol-v2, with a cheap continuum), with single points and forces by B3LYP-D4 in C-PCM water in PySCF, 2 runs (18 atoms): 309 to 484 s each on 8 vCPUs (AMD EPYC, Intel Xeon).", "relaxation of the likeliest forms by B3LYP-D4 in C-PCM water, in PySCF, 2 runs (3 to 4 atoms): 17 to 22 s each on 4 vCPUs (AMD EPYC).", "vibrations by B3LYP-D4 in C-PCM water, in PySCF, 2 runs (3 to 4 atoms): 5 to 9 s each on 4 vCPUs (AMD EPYC).", "def2-TZVPD single points in PySCF, in four functionals in SMD water, and in ωB97M-V also in C-PCM and a vacuum, 14 runs (3 to 16 atoms): 11 to 485 s each on 4 vCPUs (AMD EPYC, Intel Xeon).", "vibrations by B3LYP-D4 in C-PCM water, in PySCF, 2 runs (15 to 16 atoms): 178 to 260 s each on 16 vCPUs (AMD EPYC, Intel Xeon).", "a search of outer waters by a learned potential (OrbMol-v2, with a cheap continuum), 5 runs (40 to 52 atoms): 629 to 1,004 s each on 32 vCPUs (AMD EPYC).", "relaxation with outer waters by B3LYP-D4 in C-PCM water, in PySCF, 5 runs (40 to 52 atoms): 251 to 708 s each on 16 vCPUs (AMD EPYC).", "vibrations with outer waters by B3LYP-D4 in C-PCM water, in PySCF, 7 runs (40 to 52 atoms): 796 to 2,786 s each on 32 vCPUs (AMD EPYC, Intel Xeon).", "def2-TZVPD single points in PySCF, in three functionals in SMD water (51 atoms): 1,666 s on 16 vCPUs (AMD EPYC).", "def2-TZVPD single points in PySCF, in three functionals in SMD water, 3 runs (40 atoms): 822 to 1,223 s each on 8 vCPUs (AMD EPYC).", "a search by a learned potential (OrbMol-v2, with a cheap continuum), with single points by B3LYP-D4 in C-PCM water in PySCF (19 atoms): 116 s on 16 vCPUs (Intel Xeon).", "a search by a learned potential (OrbMol-v2, with a cheap continuum), with single points and forces by B3LYP-D4 in C-PCM water in PySCF, 2 runs (19 atoms): 212 to 227 s each on 16 vCPUs (AMD EPYC).", "def2-TZVPD single points in PySCF, in three functionals in SMD water (52 atoms): 869 s on 32 vCPUs (AMD EPYC)."]}